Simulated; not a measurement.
{"formula": "Rh2SnP", "space_group": "P2_1/c", "property": "plasma frequency and Fermi velocity", "method": {"name": "r²SCAN", "program": "The DFT code and BoltzTraP2 26.3.1", "known_error": "In our tests on 28 metals, its plasma frequencies missed the measured ones by 13% in the median and were mostly too high, most of all in the magnets Fe and FeSn, at 1.7 and 2.6 times the measured."}, "notes": ["BoltzTraP2 interpolated the bands from 4558 irreducible k-points. The sums over the Fermi surface are at 300 K, without spin–orbit coupling. The plasma frequency is Drude's, unscreened. All electrons are taken to have one mean free path λ, which isn't calculated. Correlations that make electrons heavier are left out."], "caution": "Some of these results are doubtful; see the notes after them.", "structure": {"cell": {"a": 7.26, "b": 6.277, "c": 5.578, "beta": 90.38}, "sites": [["Rh", "4e", 0.0907, 0.2043, 0.4987], ["Rh", "4e", 0.3182, 0.7128, 0.0075], ["Sn", "4e", 0.3857, 0.1036, 0.211], ["P", "4e", 0.1183, 0.5603, 0.3048]], "relaxed_in": "r²SCAN", "starting_structure": "a calculated one from the Alexandria database"}, "values": {"plasma_frequency_eV": 1.33, "rms_fermi_velocity_1e5_m_per_s": 2.54, "resistivity_times_mean_free_path_1e-16_ohm_m2": 87.4, "lowest_plasma_frequency_eV": 0.83, "highest_plasma_frequency_eV": 1.93, "resistivity_times_mean_free_path_along_best_axis_1e-16_ohm_m2": 50.1, "resistivity_times_mean_free_path_along_worst_axis_1e-16_ohm_m2": 146}, "ground_state": {"method": "r²SCAN", "program": "dft", "energy_above_hull_meV_per_atom": 0, "magnetic_order": "none"}, "notes_on_the_results": {"notes": ["The plasma frequency is 1.93 eV at 7° from a, 0.96 along b and 0.83 at 7° from the normal to the ab plane, with a root mean square of 1.33. On their own k-mesh, these sums have 0.17 states per eV and atom at the Fermi level.", "The resistivity times λ is 50.1 × 10⁻¹⁶ Ω m² at 7° from a, 133 along b and 146 at 7° from the normal to the ab plane, with a harmonic mean of 87.4.", "In this method it has few carriers, whose number rests on a slight overlap of the bands, so these figures are only rough."]}, "run_times": {"this_property": ["r²SCAN single point with band energies, 14 runs (16 atoms, 180 k-points): from 27 s (bands at 91 k-points) to 83 s (bands at 912 k-points) on 16 vCPUs (Intel Xeon), summing to 11 min.", "BoltzTraP2, band interpolation and Boltzmann transport, 4 runs (16 atoms, 6 bands): from 2 s (248 irreducible k-points) to 12 s (1,635 irreducible k-points) on 4 vCPUs (AMD EPYC), summing to 22 s.", "BoltzTraP2, band interpolation and Boltzmann transport (16 atoms, 6 bands, 4,558 irreducible k-points): 44 s on 32 vCPUs (AMD EPYC).", "Together these used 3.4 vCPU-hours."]}}